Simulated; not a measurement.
{"formula": "Pd2S3", "space_group": "Pmmn", "property": "spin–orbit splittings at the band edges", "method": {"name": "r²SCAN with spin–orbit coupling", "program": "dft", "known_error": "In our tests on 11 semiconductors with no atom heavier than tellurium, r²SCAN's split-off energies were typically 5% under the measured ones (in Carrier and Wei, arXiv:cond-mat/0403409), while its gaps are usually too narrow, and its spin splittings have had only one test against measurement (Sakano et al., arXiv:1205.3005)."}, "notes": ["The bands, and so the gap, were made self-consistent with spin–orbit coupling, with no atom moved.", "The crystal has an inversion, which with time reversal keeps every level twofold, so no band's spins are split.", "Coordinates of k are in the reciprocal axes of the conventional cell."], "caution": "The crystal's structure or ground state is in some doubt; see the notes after the results.", "structure": {"origin_choice": 2, "cell": {"a": 5.713, "b": 5.791, "c": 6.409}, "sites": [["Pd", "4c", 0, 0, 0], ["S", "2a", 0.25, 0.25, 0.2001], ["S", "4e", 0.25, 0.0701, 0.7194]], "relaxed_in": "r²SCAN+rVV10", "starting_structure": "a calculated one from the Open Quantum Materials Database"}, "values": {"r²SCAN_gap_without_the_coupling_eV": 0.25, "r²SCAN_gap_with_the_coupling_eV": 0.24, "valence_top_at": "Γ", "conduction_bottom_at": "near k = (0.5, 0.46, 0.5)", "valence_spin_splitting_meV": 0, "valence_spin_splitting_coefficient_α_eV_Å": 0, "conduction_spin_splitting_meV": 0, "conduction_spin_splitting_coefficient_α_eV_Å": 0}, "ground_state": {"method": "r²SCAN+rVV10", "program": "dft", "energy_above_hull_meV_per_atom": 85, "magnetic_order": "none"}, "notes_on_the_results": {"notes": ["Without the coupling, neither edge is a threefold level that lies clear of the other bands, so no split-off energy is given.", "The remaining notes are on the crystal's structure and ground state.", "In r²SCAN+rVV10, a gap as narrow as this crystal's is often half the real one, or less."]}, "run_times": {"this_property": ["r²SCAN single point, 2 runs (10 atoms): 7 s (48 k-points) and 15 s (200 k-points) on 4 vCPUs (AMD EPYC).", "r²SCAN single point with band energies (10 atoms, 120 k-points, bands at 139 k-points): 10 s on 16 vCPUs (AMD EPYC).", "r²SCAN single point with band energies (10 atoms, 120 k-points, bands at 16 k-points): 13 s on 4 vCPUs (AMD EPYC).", "r²SCAN+SOC single point with band energies (10 atoms, 96 k-points, with a search for the band edges over many further k-points): 15 s on 16 vCPUs (AMD EPYC).", "Together these used 9.0 vCPU-minutes."]}}